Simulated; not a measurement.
{"formula": "Si3N4", "space_group": "Fd-3m", "property": "point defect", "of": {"defect": "interstitial N"}, "method": {"name": "HSE06 supercell at one k-point, with the atoms held where r²SCAN left them after a search in PBEsol, and corrected for its size", "program": "VASP 6.6.1, with our DFT code for the band gap and the permittivities, and pydefect 0.10.1 for the correction"}, "notes": ["The search stops at a charge of +3, though the defect has more electrons to lose. So a level may be missing where the Fermi level is low.", "Each charge's spin was chosen at a k-point that splits degenerate levels, and in PBEsol unless another came close there, so a higher one may be the true one. Only its likeliest places were calculated, so a lower one may have been missed. Only the nearest neighbours are listed, so longer bonds may be left out.", "The remaining notes are on the crystal's structure and ground state.", "The gap in r²SCAN is typically 20 to 30% too narrow, by our tests."], "caution": "Some of these results are doubtful; see the notes after them.", "structure": {"origin_choice": 2, "cell": {"a": 7.73}, "sites": [["Si", "8a", 0.125, 0.125, 0.125], ["Si", "16d", 0.5, 0.5, 0.5], ["N", "32e", 0.2574, 0.2574, 0.2574]], "relaxed_in": "r²SCAN", "starting_structure": "a calculated one from the Open Quantum Materials Database"}, "values": {"host_band_gap_eV": 4.75, "stable_charges": [3, 1, 0, -1], "further_charges_may_be_stable": true, "transition_levels": [{"charges": "+3/+1", "above_valence_band_eV": 1.48, "below_conduction_band_eV": 3.27}, {"charges": "+1/0", "above_valence_band_eV": 1.81, "below_conduction_band_eV": 2.94}, {"charges": "0/-1", "above_valence_band_eV": 2.41, "below_conduction_band_eV": 2.34}]}, "ground_state": {"method": "r²SCAN", "program": "our DFT code", "energy_above_hull_meV_per_atom": 161, "magnetic_order": "none"}, "notes_on_the_results": {"notes": ["Charges from +3 to −3 were calculated, in a supercell of 84 atoms whose images lie 9.5 Å apart. There, at one mean-value k-point, away from Γ, VASP relaxed 29 defect structures with PBEsol, and then, with r²SCAN, the best at each charge that the defect held. A relaxation stops, often at its first step in the second functional, once it is predicted to gain under 4 meV more in the first or 8 meV in the second, and that gain is counted. One that runs out of steps may have up to 50 meV left. The size correction (after Kumagai and Oba) uses a static permittivity of 12.0.", "VASP then ran HSE06 on five of the defect's structures and on the perfect cell, with the atoms held. Those are the states that were stable in r²SCAN or might become so, and the hybrid hasn't tested any other charge. The valence-band top is the perfect cell's highest level, moved by r²SCAN's step from its k-point to the true top, and the gap of 4.8 eV is HSE06's by our DFT code.", "As the Fermi level rises through the gap, the defect's charge goes from +3 to +1, then 0, then −1. (+3/+1) lies 1.48 eV above the valence-band top and 3.27 eV below the conduction-band bottom. It takes more than one electron at once (negative U), and there the charge +2 lies 0.37 eV higher. (+1/0) lies 1.81 eV above the valence-band top and 2.94 eV below the conduction-band bottom. (0/−1) lies 2.41 eV above the valence-band top and 2.34 eV below the conduction-band bottom.", "Counting from the valence-band top, the study from r²SCAN's energies, in the same gap, has (+3/+1) at 1.46 eV; (+1/0) at 1.92 eV; (0/−1) at 2.61 eV.", "At a charge of −1, it has 1 N at 1.38 Å and 1 Si at 1.63 Å. At a charge of 0, with one unpaired electron and 67% of the atoms' spin on two N, it has 1 N at 1.33 Å. At a charge of +1, it has 1 N at 1.24 Å. At a charge of +3, it has 3 N at 1.43 to 1.51 Å and 1 Si at 1.72 Å, and one Si atom has moved 0.9 Å away from it.", "At a charge of 0, HSE06 leaves a force of 1.3 eV/Å, net of any in the perfect cell, on an atom, so that state might gain up to some tenths of an eV by relaxing.", "HSE06 often makes so wide a gap too narrow, by a few tenths of an eV or, in the widest, by over 2 eV, so levels may lie further from one edge or both than is given, and one just inside the true gap may be missed.", "The remaining notes are on the crystal's structure and ground state.", "The crystal lies 161 meV per atom above another structure of this formula, a measured one (COD 2102550) in space group P6_3/m."], "on_the_method": {"known_error": "This sort of defect wasn't checked systematically, but donors' levels deeper than 0.1 eV were 0.3 eV from measured ones on average, and anion vacancies' 0.5 eV."}}, "run_times": {"this_property": ["Our DFT code, r²SCAN single point (14 atoms, 5×5×5 k-mesh): 6 s on 4 vCPUs (AMD EPYC).", "Our DFT code, HSE06 single point with band energies (14 atoms, 4×4×4 k-mesh, bands at 1 k-point): 15 s on 16 vCPUs (AMD EPYC).", "Our DFT code, r²SCAN single point with band energies (14 atoms, 6×6×6 k-mesh, bands at 4 k-points): 5 s on 4 vCPUs (AMD EPYC).", "Our DFT code, r²SCAN DFPT Γ-point phonons, permittivity and Born charges with their ground state (14 atoms, 5×5×5 k-mesh, further k-points of its own for the field's response): 12 s on 16 vCPUs (AMD EPYC).", "pydefect, finite-size charge corrections, 38 runs: 2 to 3 s each on 4 vCPUs, summing to 80 s.", "Its runs, timed or not, include those on the perfect crystal, and the semilocal search for the defect's structures."]}}